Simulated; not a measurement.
{"formula": "Hg3CdS4", "space_group": "Pmn2_1", "property": "point defect", "of": {"defect": "Li on Cd's site"}, "method": {"name": "DD-RSH-CAM supercell at one k-point, with the atoms held where r²SCAN+rVV10 left them after a search in PBEsol, and corrected for its size", "program": "VASP 6.6.1, with our DFT code for the band gap and the permittivities, and pydefect 0.10.1 for the correction", "known_error": "Four deep acceptors' levels were 0.4 to 1.2 eV deeper than measured."}, "notes": ["This Li has no valence electron left to give once the defect's charge is −1, so at +1 the further holes are on the host's atoms. Only the nearest neighbours are listed, so longer bonds may be left out."], "caution": "Some of these results are doubtful; see the notes after them.", "values": {"host_band_gap_eV": 1.12, "stable_charges": [1, -1], "transition_levels": [{"charges": "+1/-1", "above_valence_band_eV": 0.49, "below_conduction_band_eV": 0.63}]}, "structure": {"cell": {"a": 8.323, "b": 7.209, "c": 6.791}, "sites": [["Hg", "2a", 0, 0.1672, 0], ["Hg", "4b", 0.2497, 0.3333, 0.4999], ["Cd", "2a", 0, 0.8327, 0.4997], ["S", "2a", 0, 0.1641, 0.6231], ["S", "2a", 0, 0.8332, 0.1262], ["S", "4b", 0.2486, 0.6673, 0.6229]], "relaxed_in": "r²SCAN+rVV10", "starting_structure": "a calculated one from the Alexandria database"}, "ground_state": {"method": "r²SCAN+rVV10", "program": "our DFT code", "energy_above_hull_meV_per_atom": 36, "magnetic_order": "none"}, "notes_on_the_results": {"notes": ["Those differ slightly, which adds to the error of any difference between the runs, and can by itself fail a check.", "Charges from +1 to −1 were calculated, in a supercell of 48 atoms whose images lie 9.9 Å apart. There, at one mean-value k-point, away from Γ, VASP relaxed ten defect structures with PBEsol, and then, with r²SCAN+rVV10, the best at each charge that the defect held. A relaxation stops, often at its first step in the second functional, once it is predicted to gain under 4 meV more in the first or 8 meV in the second, and that gain is counted. One that runs out of steps may have up to 50 meV left. The size correction (after Kumagai and Oba) uses a static permittivity of 15.6 to 16.8 by axis, from our DFT code's perturbation theory with r²SCAN. That functional gives this crystal a direct gap of only 0.31 eV, so the permittivity is a rough one, from a coarse k-mesh that avoids the points of high symmetry.", "VASP then ran DD-RSH-CAM on two of the defect's structures and on the perfect cell, with the atoms held. Those are the states that were stable in r²SCAN or might become so, and the hybrid hasn't tested any other charge. The valence-band top is the perfect cell's highest level, moved by r²SCAN's step from its k-point to the true top, and the gap of 1.1 eV is DD-RSH-CAM's by our DFT code. These values leave out spin–orbit coupling, which narrows the ground state's gap by 0.04 eV. DD-RSH-CAM's share of exact exchange falls from 100% at short range to 12% at long range, which is the inverse of the crystal's electronic permittivity, and is half way between at 0.4 Å.", "As the Fermi level rises through the gap, the defect's charge goes from +1 to −1. (+1/−1) lies 0.49 eV above the valence-band top and 0.63 eV below the conduction-band bottom. It takes more than one electron at once (negative U), and there the charge 0 lies 0.46 eV higher by a hydrogen-like estimate.", "Counting from the valence-band top, the study from r²SCAN+rVV10's energies, in HSE06's gap of 0.9 eV, has (+1/−1) at 0.21 eV. That puts (+1/−1) 0.68 eV below HSE06's conduction-band bottom.", "At a charge of −1, it has 4 S at 2.43 Å, where Cd had 4 S at 2.53 Å. At a charge of +1, it has 4 S at 2.31 to 2.41 Å, where Cd had 4 S at 2.53 Å, and lies 0.4 Å off the site, and 2 S atoms have moved 1.0 to 1.1 Å off their sites, and two S have formed a bond of 2.10 Å.", "Another form of this crystal is 1 meV per atom lower, so this one may be unstable to a distortion that this supercell can't hold.", "The remaining notes are on the crystal's structure and ground state.", "In r²SCAN+rVV10, a gap as narrow as this crystal's is often half the real one, or less."]}, "run_times": {"this_property": ["Our DFT code, r²SCAN DFPT permittivity and Born charges with their ground state (16 atoms, 96 k-points, further k-points of its own for the field's response): 3.8 min on 16 vCPUs (AMD EPYC).", "Our DFT code, RPA@r²SCAN dielectric matrix at one q-point with its ground state (16 atoms, 2 k-points, 1,700 empty bands, 150 eV screening cutoff): 59 s on 16 vCPUs (AMD EPYC).", "Our DFT code, DD-RSH-CAM single point (16 atoms, 54 k-points): 3.3 min on 32 vCPUs (AMD EPYC).", "Our DFT code, r²SCAN single point, 2 runs (16 atoms): 17 s (24 k-points) and 50 s (96 k-points) on 4 vCPUs (AMD EPYC).", "Our DFT code, r²SCAN single point with band energies (16 atoms, 72 k-points, bands at 93 k-points): 28 s on 16 vCPUs (AMD EPYC).", "Our DFT code, r²SCAN single point with band energies (16 atoms, 72 k-points, bands at 4 k-points): 35 s on 4 vCPUs (AMD EPYC).", "Our DFT code, HSE06 single point (16 atoms, 54 k-points): 2.0 min on 32 vCPUs (AMD EPYC).", "Our DFT code, r²SCAN single point with band energies (16 atoms, 54 k-points, bands at 4 k-points): 30 s on 4 vCPUs (AMD EPYC).", "Our DFT code, r²SCAN DFPT permittivity and Born charges with their ground state (16 atoms, 24 k-points): 4.3 min on 16 vCPUs (AMD EPYC).", "Our DFT code, r²SCAN DFPT Γ-point phonons with their ground state (16 atoms, 24 k-points): 37 min on 16 vCPUs (AMD EPYC).", "pydefect, finite-size charge corrections, 11 runs: 2 s each on 4 vCPUs, summing to 22 s.", "Its runs, timed or not, include those on the perfect crystal, and the semilocal search for the defect's structures."]}}